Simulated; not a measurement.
{"formula": "Co2TaGa", "space_group": "Fm-3m", "property": "orbital make-up of the electronic states", "method": {"name": "r²SCAN, with Löwdin's projections of the states", "program": "our DFT code", "known_error": "In our tests on 61 crystals, our DFT code and VASP agreed within 0.05 eV on a centre and 1 point on a share nine times in ten, but another choice of orbitals often changes a share by 10 to 60% of itself, and typically moves a centre by 0.1 eV, or by 0.3 for an early metal's d and 0.7 for a metal's p."}, "notes": ["Our DFT code projects the states on free atoms' orbitals, made orthogonal by Löwdin's method, and our own script averages over energy, so counts and shares are approximate.", "A shell's centre is the mean energy of the middle 80% of its filled states, over all its element's atoms, and its marks are the means around their 10% and 90% points. Its count includes its share of the bonds, so a formally empty shell has one too.", "Energies are from the Fermi level, and states are counted down to −12 eV, or −17 for Ta 5d, Ga 4s and Ga 4p. A shell may have gaps between its marks, so its centre is a mean and needn't be a level. Weight in a distant band can pull a mark far out, and the centre too.", "Densities of states are of both spins, and are converged to about 5%, except beside narrow peaks and in dips. Those at the Fermi level are averaged over about 0.1 eV, so beside a steep edge they take in its tail.", "The rest of the states lies in shells that aren't named, such as most elements' outer s, or in no orbital, as between the atoms. Most metals' empty p shells aren't projected on, so their neighbours' counts and shares take in part of that weight.", "These states are calculated without spin–orbit coupling, which would split Ta 5d.", "The remaining notes are on the crystal's structure and ground state.", "r²SCAN can give a metal moments that are too large, or that the real one lacks, and can choose the wrong order."], "structure": {"cell": {"a": 5.912}, "sites": [["Co", "8c", 0.25, 0.25, 0.25], ["Ta", "4a", 0, 0, 0], ["Ga", "4b", 0.5, 0.5, 0.5]], "relaxed_in": "r²SCAN", "starting_structure": "a measured one from the Crystallography Open Database"}, "values": {"filled_shells": {"Co 3d": {"electrons_per_atom": 7.8, "centre_eV": -2.31, "lower_mark_eV": -4.1, "upper_mark_eV": -0.9}, "Ta 5d": {"electrons_per_atom": 4.1, "centre_eV": -3.17, "lower_mark_eV": -6.1, "upper_mark_eV": -1.0}, "Ga 4s": {"electrons_per_atom": 1.1, "centre_eV": -7.97, "lower_mark_eV": -9.6, "upper_mark_eV": -4.0}, "Ga 4p": {"electrons_per_atom": 2.7, "centre_eV": -3.88, "lower_mark_eV": -6.5, "upper_mark_eV": -1.1}}, "states_at_the_fermi_level_per_eV_per_atom": 0.18, "mean_states_per_eV_per_atom_in_ranges_from_the_fermi_level": {"−1.5 to 0 eV": 0.94, "−0.3 to 0 eV": 0.26, "0 to 0.3 eV": 0.15, "0 to 1.5 eV": 0.47}, "shares_at_the_fermi_level_percent": {"Co 3d": 41, "Ta 5d": 40, "Ga 4p": 12, "Ga 4s": 1, "the rest": 6}, "states_at_the_fermi_level_per_eV_per_atom_of_its_element": {"Co 3d": 0.15, "Ta 5d": 0.29, "Ga 4s": 0.005, "Ga 4p": 0.091}}, "ground_state": {"method": "r²SCAN", "program": "our DFT code", "energy_above_hull_meV_per_atom": 0, "magnetic_order": "ferromagnetic"}, "notes_on_the_results": {"notes": ["Within 1.5 eV of the Fermi level the density of states, per eV and atom and averaged over about 0.1 eV, is highest (1.85) at −1.25 eV. It stays above half of that from −1.48 to −0.73 eV. Within 1.5 eV of the Fermi level it is lowest (0.11) at +0.50 eV."]}, "run_times": {"this_property": ["Our DFT code, r²SCAN single point with density of states (4 atoms, 10×10×10 k-mesh, 19×19×19 k-mesh for the density of states, spin-polarised): 14 s on 4 vCPUs (AMD EPYC)."]}}